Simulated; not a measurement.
{"formula": "Rb2CrAgH6", "space_group": "P-3m1", "property": "magnetic ground state among collinear orders", "method": {"name": "r²SCAN", "program": "dft", "known_error": "On insulators without a U in our tests, it told rightly whether a magnet has a net moment or is an antiferromagnet in 124 of 135, missed measured ordered moments by 0.4 μB on average, and gave an order to 9 of 22 that really have none. Its competing phases and elements may have used any of our builds. Put on one zero, their energies agreed within 0.13 meV per atom in nine of ten, but about one magnetic run in fifty ended in another state."}, "notes": ["The moments are spins alone, and a site's is that within a sphere whose radius is about 0.4 of its atom's shortest bond."], "caution": "Some of these results are doubtful; see the notes after them.", "structure": {"cell": {"a": 6.003, "c": 5.28}, "sites": [["Rb", "2d", "1/3", "2/3", 0.2379], ["Cr", "1a", 0, 0, 0], ["Ag", "1b", 0, 0, 0.5], ["H", "6i", 0.1347, 0.8653, 0.7995]], "relaxed_in": "r²SCAN", "starting_structure": "a calculated one, made by putting other elements into a structure from the Materials Project or the Crystallography Open Database and relaxing it with the learned potential PET-OMat"}, "values": {"magnetic_order": "antiferromagnetic", "kind_of_order_is_decided_in_this_method": true, "net_moment_μB_per_formula_unit": 0.0, "site_moments_μB": {"Cr": [2.13, -2.13]}, "list_of_orders": [{"order": "the ground state's order (spins opposed in none of the Cr–Cr pairs at 5.28 Å and 2/3 at 6.00 Å)", "energy_meV_per_magnetic_atom": -1.0}, {"order": "parallel spins", "energy_meV_per_magnetic_atom": 0}, {"order": "spins opposed in all of the Cr–Cr pairs at 5.28 Å and 2/3 at 6.00 Å", "energy_meV_per_magnetic_atom": 2.6}, {"order": "spins opposed in all of the Cr–Cr pairs at 5.28 Å and none at 6.00 Å", "energy_meV_per_magnetic_atom": 3.5}]}, "ground_state": {"method": "r²SCAN", "program": "dft", "energy_above_hull_meV_per_atom": 47}, "notes_on_the_results": {"notes": ["By their coarse meshes of k-points, the list's energies can be several meV off.", "Spins are parallel out to 5.28 Å, and opposed in 2/3 of the Cr–Cr pairs at 6.00 Å and in 2/3 at 7.99 Å. The spins form alternating (100) layers, 5.2 Å apart.", "This is the lowest state found from five collinear starts. The list's distances and energies, per Cr, are from rougher runs with fewer k-points, on the structure relaxed from parallel spins. With the full k-points, and relaxed only where that promised a gain, this state lies 1.0 meV per Cr below parallel spins. Relaxing this order promised next to no gain, so its structure is the one to which the parallel start relaxed. The list leaves out the state without moments, which lies at +2303.", "Without a U, the gap in r²SCAN of a compound with moments on an open d shell can be several times too narrow."]}}